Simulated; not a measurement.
{"fragment": "CHCH(CH)O", "formula": "C3H3O", "face": "Ir(100)", "about": "Part of a network of reactions for the thermal atomic layer deposition of Ir on itself. The slab was cut from the crystal at rev-vdW-DF2's lattice (a = 3.859 Å), and is 7.7 Å thick, with its lowest 60% of atoms held. In rev-vdW-DF2 its surface energy is 22% above that of the lowest face that was tried, (111). In rev-vdW-DF2's tests of this slab with Cl, CO and an adatom, a finer k-mesh than the energies' moved an energy of adsorption by up to 0.009 eV (0.5%), a wider cell (where the site was the same) by 0.02 eV (0.9%), and more held layers by 0.06 eV (3.3%), where the percentages are of those energies' mean size. This face is as it was cut. A real clean Ir(100) takes on a denser, nearly hexagonal top layer, which many adsorbates undo, and which wasn't calculated.", "method": "Plane-wave PAW DFT. rev-vdW-DF2 made the structures and vibrations, from starts that learned potentials proposed, and r²SCAN+rVV10, optB88-vdW and RPBE are single points on those structures. optB88-vdW is close kin to rev-vdW-DF2, so their agreement shows little, and RPBE has no dispersion, so it binds large fragments too weakly. A star marks what is adsorbed. Each fragment is alone in its cell on a clean face, where a film that grows is crowded and rough. Energies are electronic, with no zero-point energy unless they say so. The slab is Ir80, with its lowest 48 atoms held, in a cell of 1.19 nm² by 25 Å, with a dipole correction. Its k-mesh is 2×2 shifted for structures and 3×3 shifted for energies, which are extrapolated from a Gaussian smearing of 0.2 eV. Each energy had a search for lower electronic states. rev-vdW-DF2's also tested for a magnet, and the other methods have spin only where it found one. Free molecules and solids were relaxed in rev-vdW-DF2 too, in cells and meshes of their own, and each method has one cutoff for them and the slab. Atoms count as bonded within 1.22 times the sum of their covalent radii plus 0.1 Å, and hollows of different stacking aren't told apart. Wavenumbers are with the slab held still, so by the reduced mass the stretch of a bond to one of its atoms is too low, by up to about half where that atom is much the lighter.", "search": "The learned potential PET-MAD relaxed 112 starts, which were made by docking it at random sites. It then tried 64 changes to the lowest. Another learned potential relaxed 144 more starts. DFT relaxed 3 of the proposed structures.", "known_errors": ["Against 9 binding energies of H, O and small molecules on Ru, Rh and Ir, derived from measurements, the mean absolute error was 0.33 eV (29% of the mean size) in rev-vdW-DF2, 0.49 (43%) in r²SCAN+rVV10, 0.33 (29%) in optB88-vdW and 0.29 (25%) in RPBE. In rev-vdW-DF2, all of them were too strong. RPBE's error is mostly that of NH₃ and two alkanes, which it binds too weakly or not at all. In rev-vdW-DF2, 7 differences between them of over 0.2 eV (0.61 on average) were 25% off, and 100% had the right sign. So rev-vdW-DF2 missed our pass mark (0.2 eV and 25%, with differences under 50% off and 85% right in sign). Trends between faces are barely tested. No measured case had a halogen, a precursor or a large ligand, or was on Mo or a compound.", "A random 75 early fragments were searched again, about three times as hard and from another seed. In rev-vdW-DF2 that found a state over 0.1 eV lower (3% of a mean formation energy) in 6 of them, by at most 0.8 eV. The larger ones among them had had about 50 to 65 starts on PET-MAD, where later ones have 112."], "first_starts_that_became_something_else_on_PET-MAD": {"CHC(CH)O* + H*": 13, "CHCH(C)O* + H*": 13, "CHCHCHO*": 10, "cyclo[CH(O)CHCH]*": 4, "others": 14}, "formation_energy_eV": {"reaction": "3 CH4(g) + H2O(g) → CHCH(CH)O* + 5.5 H2(g)", "rev-vdW-DF2": 2.96, "r²SCAN+rVV10": 3.2, "optB88-vdW": 3.0, "RPBE": 4.42, "range": "1.46 eV, 43% of their mean size (0.24 eV without RPBE)", "signs": "agree"}, "in_rev-vdW-DF2": {"bonded": "C to 2 Ir (×2); O to 1 Ir", "bonds_to_the_slab_Å": {"C1–Ir(s)": [2.01, 2.17], "C5–Ir(s)": [2.01, 2.17], "O7–Ir(s)": [1.96]}, "own_bonds_Å": {"C1–H2": 1.1, "C1–C3": 1.53, "C3–H4": 1.11, "C3–C5": 1.53, "C5–H6": 1.1, "C3–O7": 1.4}, "bader_charge_e": -0.69, "bader_charges_e": {"C1": -0.25, "H2": 0.07, "C3": 0.55, "H4": 0.04, "C5": -0.25, "H6": 0.07, "O7": -0.91}, "work_function_eV": {"clean": 5.81, "with_it": 5.41}, "d_band_centre_of_the_bonded_atoms_when_clean_eV": -2.02, "largest_move_of_a_slab_atom_Å": 0.22, "wavenumbers_cm-1": "180 198 303 452 461 463 520 561 680 761 782 876 900 978 1032 1143 1167 1275 2917 2998 3000", "poses_and_their_eV_above_it_on_the_structures_mesh": [["C to 2 Ir (×2); O to 1 Ir", 0.0], ["C to 2 Ir (×2); O to 2 Ir", 0.07], ["C to 2 Ir (×2); O to 2 Ir", 0.14]], "structure_Å": "C1 0.00 0.00 1.68; H2 -0.06 -0.85 2.37; C3 -0.19 1.38 2.32; H4 -0.23 1.33 3.42; C5 -1.57 1.57 1.68; H6 -2.42 1.51 2.37; O7 0.78 2.34 2.00; Ir(s) -1.61 -0.04 0.22; Ir(s) 1.15 -0.10 0.03; Ir(s) -1.67 2.72 0.03; Ir(s) 1.13 2.70 0.10"}, "run_times": ["a search for a fragment's poses with the learned potential PET-MAD (87 atoms): 696 s on 16 vCPUs (AMD EPYC).", "relaxations with a learned potential, and not DFT (87 atoms): 20 s on one shared H100.", "rev-vdW-DF2 relaxation of a slab, 4 runs (80 to 87 atoms): 58 to 304 s each on 16 vCPUs (AMD EPYC, Intel Xeon).", "rev-vdW-DF2 single point on a slab, with a search for lower electronic states, 4 runs (80 to 87 atoms): 29 to 995 s each on 16 vCPUs (AMD EPYC, Intel Xeon).", "r²SCAN+rVV10 single point on a slab, with a search for lower electronic states, 2 runs (80 to 87 atoms): 193 to 303 s each on 16 vCPUs (AMD EPYC).", "optB88-vdW single point on a slab, with a search for lower electronic states, 2 runs (80 to 87 atoms): 49 to 247 s each on 16 vCPUs (AMD EPYC, Intel Xeon).", "RPBE single point on a slab, with a search for lower electronic states, 2 runs (80 to 87 atoms): 56 to 141 s each on 16 vCPUs (AMD EPYC, Intel Xeon).", "rev-vdW-DF2 force constants of an adsorbate by finite differences in the DFT code, 2 runs (87 atoms): 438 to 1,239 s each on 16 vCPUs (AMD EPYC, Intel Xeon)."]}